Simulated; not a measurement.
{"formula": "Sc4Pt2AgGa", "space_group": "R-3m", "property": "relaxed structure and formation energy", "method": {"name": "r²SCAN", "program": "dft", "known_error": "On alloys and other crystals with few anions or none in our tests, it missed measured formation enthalpies by 0.05 eV per atom and volumes by 1.5% on average. Its competing phases and elements may have used any of our builds. Put on one zero, their energies agreed within 0.13 meV per atom in nine of ten, but about one magnetic run in fifty ended in another state."}, "notes": ["A learned potential took the relaxation's first steps, and DFT finished it. No distortion of lower symmetry was looked for, except any that an order of spins or orbitals brings, so the crystal may be unstable against one.", "The values with spin–orbit coupling rest on a further run, with no atom moved. All the others leave it out.", "The hull is built from a list of measured and predicted phases of these elements, in the same method. Most of those were relaxed by a learned potential and then loosely by DFT, which in a few left the potential's cell as it was.", "In our tests the cohesive energies of 22 transition metals missed by 0.4 eV per atom on average, and a compound carries its elements' errors in proportion.", "The states at the Fermi level are averaged over about 0.1 eV.", "A label such as Sc1 counts that element's sites, in the structure's order.", "The formation energy is relative to hcp Sc (ferromagnetic in r²SCAN, unlike the real metal; the moments lower that metal by about 40 meV per Sc atom), fcc Pt, fcc Ag and α-Ga.", "Our list of phases has no other structure of this formula, so none was compared."], "structure": {"cell": {"a": 4.7, "c": 23.094}, "sites": [["Sc", "6c", 0, 0, 0.1253], ["Sc", "6c", 0, 0, 0.3756], ["Pt", "6c", 0, 0, 0.2491], ["Ag", "3a", 0, 0, 0], ["Ga", "3b", 0, 0, 0.5]], "relaxed_in": "r²SCAN", "before_relaxation": {"source": "a calculated one from the Alexandria database", "space_group": "R-3m", "cell": {"a": 4.724, "c": 23.22}, "sites": [["Sc", "6c", 0, 0, 0.1252], ["Sc", "6c", 0, 0, 0.3757], ["Pt", "6c", 0, 0, 0.2484], ["Ag", "3a", 0, 0, 0], ["Ga", "3b", 0, 0, 0.5]]}}, "values": {"formation_energy_eV_per_atom": -0.902, "energy_above_hull_meV_per_atom": 33, "cohesive_energy_eV_per_atom": 5.05, "band_gap_eV": 0.0, "states_at_fermi_level_per_eV_per_atom": 0.56, "unenhanced_sommerfeld_coefficient_mJ_per_K2_per_mol_of_atoms": 1.31, "density_g_per_cm3": 8.43, "volume_Å3_per_atom": 18.41, "magnetic_order": "none", "formation_energy_with_spin_orbit_eV_per_atom": -0.894, "band_gap_with_spin_orbit_eV": 0.0, "states_at_fermi_level_with_spin_orbit_per_eV_per_atom": 0.49, "dimensions_of_bonding": 3, "is_polar": false, "nearest_neighbours_Å": {"Sc–Pt": 2.86, "Sc–Ga": 2.87, "Sc–Ag": 2.88}, "neighbours": {"Sc1": "4 Pt (1 at 2.86 and 3 at 2.87 Å), 3 Ga at 2.88 Å, 1 Ag at 2.89 Å and 6 Sc at 3.32 Å", "Sc2": "1 Ga at 2.87 Å, 4 Pt (3 at 2.88 and 1 at 2.92 Å), 3 Ag at 2.88 Å and 6 Sc (3 at 3.32 and 3 at 3.34 Å)", "Pt": "8 Sc at 2.86 to 2.92 Å, 3 Ga at 3.31 Å and 3 Ag at 3.34 Å", "Ag": "8 Sc (6 at 2.88 and 2 at 2.89 Å) and 6 Pt at 3.34 Å", "Ga": "8 Sc (2 at 2.87 and 6 at 2.88 Å) and 6 Pt at 3.31 Å"}, "lowest_mixture_of_other_formulas": [{"formula": "Sc2PtGa", "space_group": "P2_1/m", "share_of_atoms": 0.5, "formation_energy_eV_per_atom": -1.037, "structure_is_by_analogy": true}, {"formula": "Sc3Pt2", "space_group": "P-3m1", "share_of_atoms": 0.312, "formation_energy_eV_per_atom": -1.157, "structure_is_from": "OQMD"}, {"formula": "ScAg2", "space_group": "I4/mmm", "share_of_atoms": 0.188, "formation_energy_eV_per_atom": -0.292, "structure_is_from": "the Materials Project"}], "energy_above_that_mixture_meV_per_atom": 33}, "notes_on_the_results": {"notes": ["No lower state came from starting with parallel spins."]}, "run_times": {"relaxation_and_ground_state": ["The learned potential PET-MAD, first guess at the structure, which DFT may not use (8 atoms): 12 s on 4 vCPUs (AMD EPYC).", "r²SCAN single point, 5 runs (8 atoms): from 7 s (256 k-points, light settings) to 20 s (784 k-points) on 4 vCPUs (AMD EPYC), summing to 60 s.", "r²SCAN relaxation (8 atoms, 256 k-points, 5 steps): 18 s on 4 vCPUs (AMD EPYC).", "r²SCAN single point with band energies (8 atoms, 338 k-points, bands at 154 k-points): 8 s on 16 vCPUs (AMD EPYC).", "r²SCAN single point with density of states (8 atoms, 108 k-points, 864-point k-mesh for the density of states): 13 s on 4 vCPUs (AMD EPYC).", "r²SCAN+SOC single point with density of states (8 atoms, 108 k-points, 864-point k-mesh for the density of states): 16 s on 16 vCPUs (AMD EPYC).", "Together these used 13 vCPU-minutes."]}}